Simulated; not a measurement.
{"formula": "LiCa2Br5", "space_group": "Cmcm", "property": "band gap", "method": {"name": "HSE06, without phonons or spin–orbit coupling, but for the values that name the coupling", "program": "dft"}, "values": {"band_gap_eV": 5.68, "gap_type": "direct", "valence_top_at": "Γ", "conduction_bottom_at": "Γ", "least_direct_gap_eV": 5.68, "band_gap_with_spin_orbit_eV": 5.62}, "structure": {"cell": {"a": 5.687, "b": 13.344, "c": 13.788}, "sites": [["Li", "4c", 0, 0.1948, 0.25], ["Ca", "8f", 0, 0.1463, 0.5645], ["Br", "4c", 0, 0.7491, 0.25], ["Br", "8f", 0, 0.0555, 0.1221], ["Br", "8f", 0, 0.3264, 0.0644]], "relaxed_in": "r²SCAN+rVV10", "starting_structure": "a calculated one from the Alexandria database"}, "ground_state": {"method": "r²SCAN+rVV10", "program": "dft", "energy_above_hull_meV_per_atom": 64, "band_gap_eV": 5.08, "magnetic_order": "none"}, "notes_on_the_results": {"notes": ["The gap with spin–orbit coupling is HSE06's, less the 0.06 eV that the coupling takes from the gap in r²SCAN on this structure."], "on_the_method": {"known_error": "In our tests on ten ionic halides to which it gave 4 to 6 eV, HSE06 was 1.1 to 2.6 eV narrower than the measured band gap."}}, "run_times": {"this_property": ["HSE06 single point with band energies (16 atoms, 12 k-points, bands at 4 k-points): 10 s on 16 vCPUs (Intel Xeon).", "r²SCAN single point, 2 runs (16 atoms): 6 s (16 k-points) and 14 s (80 k-points) on 4 vCPUs (Intel Xeon).", "r²SCAN single point with band energies (16 atoms, 16 k-points, bands at 44 k-points): 8 s on 16 vCPUs (Intel Xeon).", "r²SCAN single point with band energies (16 atoms, 16 k-points, bands at 22 k-points): 9 s on 4 vCPUs (AMD EPYC).", "r²SCAN+SOC single point with band energies (16 atoms, 16 k-points, with a search for the band edges over many further k-points): 15 s on 16 vCPUs (Intel Xeon).", "Together these used 11 vCPU-minutes.", "Of these, the runs added for a study of the band edges with spin–orbit coupling (methods run: r²SCAN, r²SCAN+SOC) used 8.1 vCPU-minutes.", "A calculation may also rest on runs that weren't added for it."]}}